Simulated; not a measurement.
{"formula": "As2S3", "space_group": "P-1", "property": "electric field gradients and quadrupole couplings", "method": {"name": "r²SCAN+rVV10", "program": "dft", "known_error": "In our tests on 74 crystals, 83 quadrupole couplings of various elements lay typically 10% from the measured ones, and within 25% four times in five, though small ones can be far off."}, "notes": ["The gradients are for atoms at rest. Vzz is the tensor's principal value of largest size. A coupling is the size of eQVzz/h, for the isotope's tabulated quadrupole moment Q (Stone, IAEA, INDC(NDS)-0833, 2021). A site's number counts its element's sites in the structure's order.", "The remaining notes are on the crystal's structure and ground state.", "A real form can lie above another if it is made at high pressure or temperature. DFT can also misrank two forms, as r²SCAN puts rutile above anatase, and hcp Co above bcc.", "The gap in r²SCAN+rVV10 is typically 20 to 30% too narrow, by our tests."], "values": {"sites": {"As1": {"Vzz_1e21_V_per_m2": -18.0, "asymmetry": 0.07, "Vzz_axis": "at 61° to its shortest bond (to S)", "isotope": "75As", "quadrupole_coupling_size_MHz": 135, "highest_NQR_line_MHz": 67.6}, "As2": {"Vzz_1e21_V_per_m2": -18.6, "asymmetry": 0.07, "Vzz_axis": "at 54° to its shortest bond (to S)", "isotope": "75As", "quadrupole_coupling_size_MHz": 140, "highest_NQR_line_MHz": 69.9}, "As3": {"Vzz_1e21_V_per_m2": -18.6, "asymmetry": 0.09, "Vzz_axis": "at 54° to its shortest bond (to S)", "isotope": "75As", "quadrupole_coupling_size_MHz": 140, "highest_NQR_line_MHz": 70.1}, "As4": {"Vzz_1e21_V_per_m2": -18.1, "asymmetry": 0.05, "Vzz_axis": "at 63° to its shortest bond (to S)", "isotope": "75As", "quadrupole_coupling_size_MHz": 136, "highest_NQR_line_MHz": 67.9}, "S1": {"Vzz_1e21_V_per_m2": -18.8, "asymmetry": 0.57, "isotope": "33S", "quadrupole_coupling_size_MHz": 31.6, "highest_NQR_line_MHz": 16.6}, "S2": {"Vzz_1e21_V_per_m2": -18.7, "asymmetry": 0.57, "isotope": "33S", "quadrupole_coupling_size_MHz": 31.4, "highest_NQR_line_MHz": 16.6}, "S3": {"Vzz_1e21_V_per_m2": -18.7, "asymmetry": 0.58, "isotope": "33S", "quadrupole_coupling_size_MHz": 31.4, "highest_NQR_line_MHz": 16.5}, "S4": {"Vzz_1e21_V_per_m2": -20.0, "asymmetry": 0.47, "isotope": "33S", "quadrupole_coupling_size_MHz": 33.6, "highest_NQR_line_MHz": 17.4}, "S5": {"Vzz_1e21_V_per_m2": -19.0, "asymmetry": 0.57, "isotope": "33S", "quadrupole_coupling_size_MHz": 31.9, "highest_NQR_line_MHz": 16.8}, "S6": {"Vzz_1e21_V_per_m2": -20.0, "asymmetry": 0.47, "isotope": "33S", "quadrupole_coupling_size_MHz": 33.6, "highest_NQR_line_MHz": 17.4}}}, "structure": {"cell": {"a": 5.759, "b": 8.808, "c": 10.269, "alpha": 77.9, "beta": 76.13, "gamma": 89.86}, "sites": [["As", "2i", 0.0647, 0.137, 0.3317], ["As", "2i", 0.1882, 0.8271, 0.1626], ["As", "2i", 0.3763, 0.6763, 0.834], ["As", "2i", 0.3914, 0.3616, 0.6722], ["S", "2i", 0.0546, 0.2759, 0.6262], ["S", "2i", 0.0987, 0.0803, 0.1213], ["S", "2i", 0.2473, 0.4235, 0.8809], ["S", "2i", 0.2427, 0.3802, 0.2521], ["S", "2i", 0.3112, 0.776, 0.6228], ["S", "2i", 0.4986, 0.1182, 0.7555]], "relaxed_in": "r²SCAN+rVV10", "starting_structure": "a measured one from the Crystallography Open Database"}, "ground_state": {"method": "r²SCAN+rVV10", "program": "dft", "energy_above_hull_meV_per_atom": 6, "magnetic_order": "none"}, "notes_on_the_results": {"notes": ["By Löwdin's projections, As2's p orbital along the axis of Vzz holds 1.13 electrons, and the two across it 0.80 each on average; As3's p orbital along the axis of Vzz holds 1.13 electrons, and the two across it 0.81 each on average; As4's p orbital along the axis of Vzz holds 1.12 electrons, and the two across it 0.81 each on average. These counts move charge from anions to cations, so they compare only between sites with like neighbours, and to about 0.03 electron. They can explain a change of tens of percent in a gradient, but no smaller one.", "The remaining notes are on the crystal's structure and ground state.", "The crystal lies 6 meV per atom above another structure of this formula, a measured one (COD 9008211) in space group P2_1/c."]}, "run_times": {"this_property": ["r²SCAN+rVV10 single point with electric field gradients (20 atoms, 84 k-points): 17 s on 16 vCPUs (AMD EPYC).", "r²SCAN+rVV10 single point (20 atoms, 84 k-points): 24 s on 16 vCPUs (AMD EPYC).", "Together these used 11 vCPU-minutes."]}}